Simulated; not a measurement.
{"formula": "CoO", "space_group": "F-43m", "property": "magnetic ordering temperature, exchange couplings and magnons", "method": {"name": "r²SCAN linear response, with a classical Monte Carlo", "program": "The DFT code and UppASD 6.0.2"}, "notes": ["The spins are turned slightly, with all the electrons free to relax, and the energy is mapped on E = −Σ J e·e over pairs of unit vectors, so a positive J favours parallel spins.", "The magnons are from linear spin-wave theory without anisotropy.", "The response leaves out the U with which the crystal was relaxed.", "The Curie–Weiss temperature is much rougher than an ordering temperature, and can have the wrong sign where couplings compete.", "A coupling's neighbours are the number of such pairs that an atom of its first site has, on average.", "With the same couplings, quantum spins S would have mean-field and Curie–Weiss temperatures (S + 1)/S times as large as these classical ones.", "The remaining notes are on the crystal's structure and ground state.", "In our tests on oxides, the gap in r²SCAN with a U missed measured ones by 0.5 eV on average, and was about as often too wide as too narrow.", "r²SCAN+U can choose the wrong magnetic order, or give one to a crystal that really has none."], "caution": "Some of these results are doubtful; see the notes after them.", "values": {"neel_temperature_K": 54, "mean_field_temperature_K": 157, "curie_weiss_temperature_K": -566, "model_keeps_the_order": true, "magnon_bandwidth_meV": 59, "fastest_magnon_speed_km_per_s": 17, "mean_spins_with_what_they_induce_μB": {"Co": 2.8}, "chief_couplings": [{"pair": "Co–Co", "distance_Å": 3.22, "neighbours": 4, "spins": "opposed", "J_meV": -15.9}, {"pair": "Co–Co", "distance_Å": 3.22, "neighbours": 8, "spins": "half opposed", "J_meV": -9.3}, {"pair": "Co–Co", "distance_Å": 4.56, "neighbours": 6, "spins": "33% opposed", "J_meV": -2.2}, {"pair": "Co–Co", "distance_Å": 5.59, "neighbours": 8, "spins": "parallel", "J_meV": 0.26}, {"pair": "Co–Co", "distance_Å": 5.59, "neighbours": 16, "spins": "half opposed", "J_meV": -0.07}]}, "measured": ["Measured on CoO (Fm-3m): Curie-Weiss temperature -330 K (fcc magnetic ion lattice).", "Measured on CoO (MgO type, Fm-3m): Curie-Weiss temperature -330 K.", "Measured on CoO (rocksalt, Fm-3m): Néel temperature 291 K (bulk, approximate).", "Measured on CoO (Fm-3m): Néel temperature 289 K (bulk).", "Measured on CoO (Fm-3m): Néel temperature 291 K (bulk)."], "structure": {"cell": {"a": 4.56}, "sites": [["Co", "4a", 0, 0, 0], ["O", "4c", 0.25, 0.25, 0.25]], "relaxed_in": "r²SCAN+U (U = 2.3 eV on Co)", "starting_structure": "a calculated one from the Materials Project"}, "ground_state": {"method": "r²SCAN+U", "program": "dft", "energy_above_hull_meV_per_atom": 0, "magnetic_order": "antiferromagnetic"}, "notes_on_the_results": {"notes": ["In this calculation it is an insulator.", "All of one atom's couplings add up to: Co +69.6 meV. In such a sum each counts as positive where it favours this order. The model fades them out between 7 and 14 Å, and each sum is of the faded ones, though the chief couplings are given whole. Pairs that the crystal's symmetry relates have different couplings in this order, which no Heisenberg model on a rigid lattice would give. One cause may be that the order strains the cell, so that the pairs' lengths differ from those listed by up to 0.02 Å. The couplings are therefore averaged for all but the magnons, and then add up to: Co +40.6 meV. In the model, parallel spins lie 93 meV per spin above this order, with the structure held.", "In the model this order is stable against every small turn, so no spiral, canting or other order lies lower.", "Couplings that oppose this order cancel 59% of those that favour it. The Monte Carlo's figure is sensitive to errors in that share.", "The response is on a k-mesh of 432 points, with a smearing of 0.05 eV.", "The remaining notes are on the crystal's structure and ground state.", "The lowest calculated mixture of competing phases rests on the fitted energy of Co, with which that metal's compounds are usually off by 0.1 eV for each of its atoms, and seldom by over 0.3. Alloys and other metal-rich compounds of Co are left out in r²SCAN+U, and one of them might lower the mixture.", "In its magnetic order, a distortion strains the crystal by up to 0.5%, which is averaged out in the structure that is given."]}, "run_times": {"this_property": ["r²SCAN single point (8 atoms, 147 k-points, spin-polarised, light settings): 37 s on 4 vCPUs (AMD EPYC).", "r²SCAN single point with exchange couplings (8 atoms, 432 k-points, spin-polarised): 8.1 min on 16 vCPUs (Intel Xeon).", "UppASD, classical Heisenberg Monte Carlo temperature scan with the model's ground state and spin waves (4 spins and 916 couplings per cell, supercells of some thousands of spins): 2.9 min on 2 vCPUs (AMD EPYC).", "Together these used 2.3 vCPU-hours."]}}